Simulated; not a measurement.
{"formula": "Pb3ZrF10", "space_group": "Cmcm", "property": "spin–orbit splittings at the band edges", "method": {"name": "r²SCAN with spin–orbit coupling", "program": "dft", "known_error": "In our tests on 11 semiconductors with no atom heavier than tellurium, r²SCAN's split-off energies were typically 5% under the measured ones (in Carrier and Wei, arXiv:cond-mat/0403409), while its gaps are usually too narrow, and its spin splittings have had only one test against measurement (Sakano et al., arXiv:1205.3005)."}, "notes": ["The bands, and so the gap, were made self-consistent with spin–orbit coupling, with no atom moved.", "The crystal has an inversion, which with time reversal keeps every level twofold, so no band's spins are split.", "Coordinates of k are in the reciprocal axes of the conventional cell.", "The remaining notes are on the crystal's structure and ground state.", "The gap of a halide in r²SCAN is typically 25 to 35% too narrow, by our tests.", "With spin–orbit coupling a gap in r²SCAN is usually too narrow, so it needn't be nearer the real one than the gap without."], "structure": {"cell": {"a": 10.547, "b": 12.744, "c": 6.013}, "sites": [["Pb", "4c", 0, 0.1115, 0.25], ["Pb", "8g", 0.2151, 0.394, 0.25], ["Zr", "4c", 0, 0.6821, 0.25], ["F", "8e", 0.1363, 0, 0], ["F", "8f", 0, 0.3981, 0.0457], ["F", "8g", 0.167, 0.5899, 0.25], ["F", "16h", 0.121, 0.2256, 0.5394]], "relaxed_in": "r²SCAN", "starting_structure": "a measured one from the Crystallography Open Database"}, "values": {"r²SCAN_gap_without_the_coupling_eV": 5.19, "r²SCAN_gap_with_the_coupling_eV": 4.79, "valence_top_at": "near k = (0, 0, 0.33)", "conduction_bottom_at": "Γ", "valence_spin_splitting_meV": 0, "valence_spin_splitting_coefficient_α_eV_Å": 0, "conduction_spin_splitting_meV": 0, "conduction_spin_splitting_coefficient_α_eV_Å": 0}, "ground_state": {"method": "r²SCAN", "program": "dft", "energy_above_hull_meV_per_atom": 0, "magnetic_order": "none"}, "notes_on_the_results": {"notes": ["Without the coupling, neither edge is a threefold level that lies clear of the other bands, so no split-off energy is given."]}, "run_times": {"this_property": ["r²SCAN+SOC single point with band energies (28 atoms, 24 k-points, with a search for the band edges over many further k-points): 21 s on 16 vCPUs (AMD EPYC)."]}}